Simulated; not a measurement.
{"formula": "C7H5KOS", "space_group": "C2/c", "property": "Seebeck coefficient against doping and temperature", "of": {"carriers": "holes"}, "method": {"name": "Boltzmann equation at a constant relaxation time, on r²SCAN's bands with spin–orbit coupling and without rVV10", "program": "The DFT code and BoltzTraP2 26.3.1", "known_error": "In our only tests with gaps over 1 eV in r²SCAN, on three oxides and TiCoSb, whose gaps reach 2.2 eV, it fell short of all 14 measured coefficients, typically by a third. Our checks add no k-points between the lines that a note describes, so a value can occasionally be off by several times what they show, above all where many bands cross near an edge, as in a supercell."}, "notes": ["Each mass is that of one parabolic band with as many holes and the same conductivity or Seebeck coefficient.", "While one sign of carrier conducts, the coefficient depends on how the relaxation time changes with energy, and not on its length. The second set of values has scattering in proportion to the density of states, which in doped crystals missed measurements by more, nearly always falling short, and sometimes had the wrong sign.", "Doping only moves the Fermi level in the static crystal's bands, which is crude at 10²¹ per cm³. Phonon drag and polarons are left out, and whether the crystal can be so doped or so heated isn't calculated.", "The remaining notes are on the crystal's structure and ground state.", "The gap in r²SCAN+rVV10 is typically 20 to 30% too narrow, by our tests."], "caution": "Some of these results are doubtful; see the notes after them.", "structure": {"cell": {"a": 30.821, "b": 4.013, "c": 11.699, "beta": 98.32}, "sites": [["K", "8f", 0.0409, 0.1399, 0.1361], ["H", "8f", 0.1144, 0.4316, 0.7409], ["H", "8f", 0.1514, 0.0906, 0.5675], ["H", "8f", 0.1844, 0.4027, 0.1803], ["H", "8f", 0.2228, 0.0669, 1.0094], ["H", "8f", 0.2395, 0.087, 0.3149], ["C", "8f", 0.0861, 0.4291, 0.4501], ["C", "8f", 0.1281, 0.3371, 0.4079], ["C", "8f", 0.1377, 0.4236, 0.2989], ["C", "8f", 0.1592, 0.1586, 0.4831], ["C", "8f", 0.1775, 0.3322, 0.2654], ["C", "8f", 0.199, 0.0702, 0.45], ["C", "8f", 0.2083, 0.1563, 0.3409], ["O", "8f", 0.0819, 0.3536, 0.551], ["S", "8f", 0.0451, 0.3681, 0.8594]], "relaxed_in": "r²SCAN+rVV10", "starting_structure": "a measured one from the Crystallography Open Database"}, "values": {"net_doping_per_cm3": [1e+18, 1e+19, 1e+20, 1e+21], "seebeck_coefficient_microvolt_per_K": {"300 K": [763, 565, 366, 160], "600 K": [789, 590, 391, 188], "900 K": [813, 614, 416, 215]}, "seebeck_coefficient_with_scattering_by_density_of_states_microvolt_per_K": {"300 K": [787, 588, 389, 184], "600 K": [805, 607, 408, 203], "900 K": [840, 641, 443, 244]}, "seebeck_coefficient_by_axis_microvolt_per_K": {"best conducting": {"300 K": [762, 564, 365, 159], "600 K": [774, 576, 376, 168], "900 K": [781, 583, 384, 177]}, "second": {"300 K": [776, 578, 380, 186], "600 K": [898, 700, 502, 310], "900 K": [932, 734, 535, 335]}, "third": {"300 K": [null, null, null, null], "600 K": [null, null, null, null], "900 K": [null, null, null, null]}}, "conductivity_over_relaxation_time_1e18_per_ohm_m_s": {"300 K": [0.0012, 0.012, 0.12, 1.1], "600 K": [0.00091, 0.0091, 0.09, 0.84], "900 K": [0.00074, 0.0074, 0.073, 0.69]}, "conductivity_over_relaxation_time_by_axis_1e18_per_ohm_m_s": {"best conducting": {"300 K": [0.0033, 0.033, 0.33, 3.1], "600 K": [0.0024, 0.024, 0.24, 2.2], "900 K": [0.0018, 0.018, 0.17, 1.6]}, "second": {"300 K": [0.00026, 0.0026, 0.025, 0.24], "600 K": [0.00032, 0.0032, 0.032, 0.34], "900 K": [0.00046, 0.0046, 0.046, 0.49]}, "third": {"300 K": [null, null, null, null], "600 K": [null, null, null, null], "900 K": [null, null, null, null]}}, "fermi_level_below_the_valence_band_top_eV": {"300 K": [-0.19, -0.13, -0.07, 0.0], "600 K": [-0.41, -0.29, -0.17, -0.04], "900 K": [-0.63, -0.46, -0.28, -0.09]}, "conductivity_mass_in_electron_masses": {"300 K": [24, 24, 24, 25], "600 K": [31, 31, 31, 33], "900 K": [38, 38, 38, 41]}, "seebeck_mass_in_electron_masses": {"300 K": [8.1, 8.1, 7.9, 6.7], "600 K": [4.9, 4.9, 4.9, 4.3], "900 K": [4.0, 4.0, 3.9, 3.6]}, "highest_power_factor_over_relaxation_time_1e10_W_per_m_K2_s": {"300 K": 3.0, "600 K": 3.0, "900 K": 3.2}, "doping_at_that_power_factor_per_cm3": {"300 K": 7e+20, "600 K": 9e+20, "900 K": 1e+21}, "seebeck_coefficient_at_that_power_factor_microvolt_per_K": {"300 K": 192, "600 K": 198, "900 K": 215}, "gap_of_these_bands_eV": 2.62}, "ground_state": {"method": "r²SCAN+rVV10", "program": "dft", "energy_above_hull_meV_per_atom": 159, "magnetic_order": "none"}, "notes_on_the_results": {"notes": ["The holes are so heavy that they may hop rather than move in bands, which the calculation assumes.", "The bands have a gap of 2.62 eV, against a gap of 2.62 eV without spin–orbit coupling.", "The sums count the calculated bands' states within 1.2 eV of the band edges, with BoltzTraP2's limit on the Fermi function's argument (fd._FD_XMAX) set to 60. For the second set, our script finds the mean squared velocity at each energy in bins of 0.005 meV, on up to eight randomly shifted k-meshes.", "BoltzTraP2 interpolated the bands from 283 k-points that symmetry leaves distinct, and misses further points near the edges by about 1 meV. The crystal's lattice planes lie up to 15.2 Å apart, so each k-point near a band edge was put on a line of 16 across the zone, at right angles to those planes. As a check, the sums were repeated with lines of half as many, and with a Fourier series that is smoother from one line to the next, each time with other random shifts. That changes the given tables of Seebeck coefficients and conductivities by 2% or less, with a coefficient's size taken as at least 86 μV/K and at most 500. Any that it changes by over 5%, or doesn't give, is null, as is an axis's coefficient wherever its conductivity is. So is any mass or power factor that rests on one, or itself changes by over 10%, or whose best doping isn't settled.", "The values without an axis are for grains of all orientations side by side. In so low a symmetry the axes are the conductivity's principal ones, which are found anew at each doping and temperature. It can conduct under 5% as well along the third as it does at best, so the coefficient there is of little use.", "The highest power factor is sought among the dopings of 10¹⁷ to 10²¹ per cm³ that give the coefficient the carriers' own sign, and leave the Fermi level within 0.5 eV of the gap. At 900 K it is still rising at one of those limits.", "The remaining notes are on the crystal's structure and ground state.", "Its volume ends 5% smaller than in the measured structure from which it began. The calculation leaves out thermal and zero-point expansion."]}, "run_times": {"this_property": ["r²SCAN single point, 2 runs (60 atoms): 10 s (20 k-points) and 17 s (60 k-points) on 16 vCPUs (AMD EPYC).", "r²SCAN single point with band energies, 2 runs (60 atoms, 20 k-points): 14 s (bands at 13 k-points) and 17 s (bands at 29 k-points) on 16 vCPUs (AMD EPYC).", "r²SCAN+SOC single point with band energies, 2 runs (60 atoms, 20 k-points): 48 s (bands at 20 k-points) and 2.4 min (bands at 70 k-points) on 16 vCPUs (Intel Xeon).", "r²SCAN+SOC single point with band energies, 2 runs (60 atoms, 20 k-points): 2.0 min (bands at 116 k-points) and 6.7 min (bands at 115 k-points) on 16 vCPUs.", "BoltzTraP2, band interpolation and Boltzmann transport, 3 runs (60 atoms, 18 bands): from 8 s (145 irreducible k-points) to 23 s (283 irreducible k-points) on 4 vCPUs (AMD EPYC), summing to 45 s.", "Together these used 3.5 vCPU-hours."]}}